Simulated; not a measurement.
{"formula": "TlPbSeCl", "space_group": "R3m", "property": "refractive index and optical absorption", "method": {"name": "r²SCAN with spin–orbit coupling, by independent particles, with the shift that would give HSE06's gap without the coupling, and without excitons, local fields or phonons", "program": "dft", "known_error": "In our tests it missed 15 measured gaps of compounds of Tl, Pb or Bi by 0.4 eV on average, mostly too low, and eight refractive indices were 4% too high."}, "notes": ["Each transition is smeared by 0.1 eV, which limits how well an onset is placed.", "In our tests on five halides of Tl or Pb, HSE06's gap with the coupling was 0.4 to 1.0 eV narrower than the measured one.", "The remaining notes are on the crystal's structure and ground state.", "The ground state's two gaps alone don't show whether spin–orbit coupling has inverted the bands.", "Without spin–orbit coupling, the gap in r²SCAN+rVV10 of a compound of Pb, Bi or Po can be far wider than the real one, as it is in PbTe and Bi₂Te₃.", "With spin–orbit coupling a gap in r²SCAN+rVV10 is usually too narrow, unless the bands are inverted, so it needn't be nearer the real one than the gap without."], "caution": "Some of these results are doubtful; see the notes after them.", "structure": {"cell": {"a": 4.296, "c": 23.028}, "sites": [["Tl", "3a", 0, 0, 0], ["Pb", "3a", 0, 0, 0.1754], ["Se", "3a", 0, 0, 0.5779], ["Cl", "3a", 0, 0, 0.7604]], "relaxed_in": "r²SCAN+rVV10", "starting_structure": "a calculated one from the Alexandria database"}, "values": {"refractive_index_at_long_wavelengths": 2.89, "electronic_permittivity": 8.36, "refractive_index_at_589_nm": 3.46, "refractive_index_at_589_nm_by_polarisation": {"across c": 3.48, "along c": 3.41}, "birefringence_at_long_wavelengths": 0.004, "birefringence_at_589_nm": 0.072, "abbe_number": null, "onset_of_direct_absorption_at_1_per_μm_eV": 1.3, "onset_above_band_gap_eV": 0.24, "onset_of_direct_absorption_at_10_per_μm_eV": 2.28, "direct_absorption_at_589_nm_per_μm": 6.7, "efficiency_of_an_ideal_solar_cell_0.5_μm_thick_by_direct_absorption_percent": 25.7}, "ground_state": {"method": "r²SCAN+rVV10", "program": "dft", "energy_above_hull_meV_per_atom": 55, "magnetic_order": "none"}, "notes_on_the_results": {"notes": ["Every transition is moved up by 0.18 eV, which without the coupling would make the least direct gap 1.42 eV, as in HSE06. The coupling narrows r²SCAN's least direct gap by 0.37 eV, to 0.87 eV, which the shift makes 1.05 eV. The band gap is taken as 1.05 eV too, since the change in r²SCAN's would leave the one in HSE06 at 1.08 eV, above that direct gap.", "Some polarisation reaches 1 per μm at 1.13 eV, and at 1.40 eV all of them do, a spread of 0.27 eV. By axis, it is first reached at 1.40 eV across c and 1.13 eV along c.", "Up to 8 eV, the mean ε₂, smoothed by 0.1 eV, has peaks of 13 at 3.8 eV and 3.2 at 7.7 eV.", "Light of 589 nm lies above the direct gap, so the index there is the real part of a complex one, which we haven't tested and which can change fast with the wavelength. The mean index rises by 0.2892 from 656 to 486 nm, for an Abbe number of 8.5, which doesn't count, since the crystal absorbs at or near those wavelengths.", "Sunlight (AM1.5G) offers 45.5 mA/cm² above the band gap of 1.05 eV, of which a film 500 nm thick on a mirror, with no reflection at its front, absorbs 36.9. With only the radiative loss of a perfect absorber with that gap, a film's efficiency would be 25.7%.", "Without the coupling, by the same functional and shift, absorption would reach 1 per μm at 1.82 eV, which is 0.40 eV above its band gap of 1.42 eV; the spread between polarisations would be 0.67 eV; at 589 nm the absorption would be 1.5 per μm and the index 3.12; a film's efficiency would be 23.1%."]}, "run_times": {"this_property": ["r²SCAN single point, 2 runs (4 atoms): 4 s (81 k-points) and 8 s (392 k-points) on 4 vCPUs (Intel Xeon).", "r²SCAN single point with band energies, 2 runs (4 atoms, 81 k-points): 5 s (bands at 19 k-points) and 17 s (bands at 68 k-points) on 4 vCPUs (Intel Xeon).", "HSE06 single point with band energies (4 atoms, 196 k-points, bands at 1 k-point): 26 s on 16 vCPUs (Intel Xeon).", "r²SCAN+SOC single point with band energies (4 atoms, 81 k-points, with a search for the band edges over many further k-points): 5 s on 16 vCPUs (Intel Xeon).", "r²SCAN+SOC single point with independent-particle optics (4 atoms, 256 k-points, 16,384-point k-mesh for the optics, 96 bands): 2.2 min on 16 vCPUs (AMD EPYC).", "r²SCAN single point with independent-particle optics (4 atoms, 256 k-points, 16,384-point k-mesh for the optics, 48 bands): 26 s on 16 vCPUs (AMD EPYC).", "r²SCAN single point with independent-particle optics (4 atoms, 196 k-points, 48 bands, k·p interpolation between the k-points): 19 s on 4 vCPUs (Intel Xeon).", "Together these used 54 vCPU-minutes."]}}